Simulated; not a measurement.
{"formula": "Sc2ZrSnC", "space_group": "P4/mmm", "property": "electric field gradients and quadrupole couplings", "method": {"name": "r²SCAN", "program": "dft", "known_error": "In our tests on 74 crystals, 83 quadrupole couplings of various elements lay typically 10% from the measured ones, and within 25% four times in five, though small ones can be far off."}, "notes": ["The gradients are for atoms at rest. Vzz is the tensor's principal value of largest size. A coupling is the size of eQVzz/h, for the isotope's tabulated quadrupole moment Q (Stone, IAEA, INDC(NDS)-0833, 2021).", "Spin–orbit coupling is left out, which can move the gradients at and beside Sn. In our tests it moved some heavy elements' by next to nothing, and Bi's in Bi₂Se₃ by over half."], "caution": "Some of these results are doubtful; see the notes after them.", "structure": {"cell": {"a": 4.516, "c": 4.562}, "sites": [["Sc", "2e", 0, 0.5, 0.5], ["Zr", "1a", 0, 0, 0], ["Sn", "1c", 0.5, 0.5, 0], ["C", "1b", 0, 0, 0.5]], "relaxed_in": "r²SCAN", "starting_structure": "a calculated one from the Alexandria database"}, "values": {"sites": {"Sc": {"Vzz_1e21_V_per_m2": -10.5, "asymmetry": 0.2, "Vzz_axis": "at right angles to c (towards a neighbouring C)", "isotope": "45Sc", "quadrupole_coupling_size_MHz": 56.1, "highest_NQR_line_MHz": 12.0}, "Zr": {"Vzz_1e21_V_per_m2": -27.2, "asymmetry": 0.0, "isotope": "91Zr", "quadrupole_coupling_size_MHz": 116, "highest_NQR_line_MHz": 34.7}, "Sn": {"Vzz_1e21_V_per_m2": 0.28, "asymmetry": 0.0}, "C": {"Vzz_1e21_V_per_m2": -0.59, "asymmetry": 0.0}}}, "ground_state": {"method": "r²SCAN", "program": "dft", "energy_above_hull_meV_per_atom": 57, "magnetic_order": "none"}, "notes_on_the_results": {"notes": ["At Zr, Sn and C, a coarser mesh of k-points may change the gradient by up to a quarter, or by 0.04 × 10²¹ V/m² where it is small."]}, "run_times": {"this_property": ["r²SCAN single point with electric field gradients, 2 runs (5 atoms): 17 s (2,016 k-points) and 24 s (4,056 k-points) on 4 vCPUs (AMD EPYC)."]}}